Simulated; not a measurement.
{"formula": "AuInS2", "space_group": "Ibam", "property": "dielectric response", "method": {"name": "r²SCAN perturbation theory for the field, and r²SCAN+rVV10 finite displacements for the vibrations, at 0 K", "program": "dft", "known_error": "In our tests against measurements, in r²SCAN, electronic permittivities over 5, in transition metals' compounds, were typically 16% too high (12 crystals), and static ones under 20 in those compounds were 13% off (10, mostly measured at room temperature)."}, "notes": ["The indices and the reflectance, at normal incidence, hold well below the gap and above the vibrations, and the polarisability is by Clausius and Mossotti's relation. A single permittivity is a mean over directions, and the single index and the reflectance follow from the mean electronic permittivity. The principal indices are listed lowest first, and the birefringence is their spread.", "Tensors have x along a and y in the plane of a and b, and a Born tensor is that of the atom at its site's listed position, with a row for each direction of the field.", "The listed frequencies are harmonic, at Γ and transverse, with each degenerate set given once. Stability away from Γ wasn't calculated.", "The values leave out spin–orbit coupling.", "The remaining notes are on the crystal's structure and ground state.", "The gap in r²SCAN+rVV10 is typically 20 to 30% too narrow, by our tests."], "structure": {"cell": {"a": 6.471, "b": 8.847, "c": 6.653}, "sites": [["Au", "4c", 0, 0, 0], ["In", "4b", 0.5, 0, 0.25], ["S", "8j", 0.2056, 0.351, 0]], "relaxed_in": "r²SCAN+rVV10", "starting_structure": "a calculated one from the Alexandria database"}, "values": {"static_permittivity": 8.53, "electronic_permittivity": 6.46, "ionic_permittivity": 2.07, "refractive_index": 2.54, "principal_refractive_indices": [2.328, 2.594, 2.688], "birefringence": 0.36, "reflectance_below_the_gap": 0.189, "electronic_polarisability_Å3_per_formula_unit": 14.7, "static_permittivity_tensor": [[9.72, 0, 0], [0, 6.58, 0], [0, 0, 9.29]], "electronic_permittivity_tensor": [[7.23, 0, 0], [0, 5.42, 0], [0, 0, 6.73]], "born_charges_e": [{"site": "Au", "mean": 0.32, "tensor": [[0.46, -0.22, 0], [-0.3, 0.35, 0], [0, 0, 0.14]]}, {"site": "In", "mean": 2.81, "tensor": [[2.99, 0, 0], [0, 1.87, 0], [0, 0, 3.58]]}, {"site": "S", "mean": -1.56, "tensor": [[-1.73, 0.58, 0], [0.21, -1.11, 0], [0, 0, -1.86]]}], "infrared_active_frequencies_cm-1": [54, 60, 72, 77, 97, 269, 290, 295, 320, 331], "permittivity_that_each_adds": [0.06, 0.15, 0.02, 0.08, 0.24, 0.77, 0.22, 0.46, 0.07, 0.0], "other_optical_frequencies_cm-1": [49, 50, 63, 153, 259, 262, 267, 285, 302, 325, 354], "highest_polar_longitudinal_frequency_cm-1": 334}, "ground_state": {"method": "r²SCAN+rVV10", "program": "dft", "energy_above_hull_meV_per_atom": 29, "magnetic_order": "none"}, "notes_on_the_results": {"notes": ["Light that passes straight through the layers has indices of 2.594 and 2.688, which differ by 0.094.", "For a field straight across the layers the static permittivity is 6.58. Of the 2.07 that the ions add to the mean permittivity, 0.77 comes from the vibration at 269 cm⁻¹ (kinetic energy 72% S and 28% In), 0.46 from that at 295 cm⁻¹ (83% S and 17% In) and 0.24 from that at 97 cm⁻¹ (53% In, 33% Au and 14% S). The lowest vibration that adds 0.1 or more is at 60 cm⁻¹ (50% In, 38% Au and 12% S), and adds 0.15. The polar vibrations' mean frequency, weighted by what each adds and taken over inverse squares, is 140 cm⁻¹. That leaves out those under 60 cm⁻¹, which together add only 0.06.", "The lowest optical vibration's kinetic energy is 85% In and 15% S, and the highest one's 87% S and 13% In.", "The structure's symmetry forbids piezoelectricity.", "The remaining notes are on the crystal's structure and ground state.", "The crystal lies 29 meV per atom above another structure of this formula, one from OQMD in space group R-3m."]}, "run_times": {"this_property": ["r²SCAN+rVV10 finite-difference Γ-point phonons with their ground state (8 atoms, 72 k-points): 28 s on 16 vCPUs (Intel Xeon).", "r²SCAN DFPT permittivity and Born charges with their ground state (8 atoms, 72 k-points, further k-points of its own for the field's response): 25 s on 16 vCPUs (Intel Xeon).", "Together these used 14 vCPU-minutes."]}}